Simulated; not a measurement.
{"formula": "Cs2Au2SeS", "space_group": "Amm2", "property": "orbital make-up of the electronic states", "method": {"name": "r²SCAN+rVV10, with Löwdin's projections of the states", "program": "our DFT code", "known_error": "In our tests on 61 crystals, our DFT code and VASP agreed within 0.05 eV on a centre and 1 point on a share nine times in ten, but another choice of orbitals often changes a share by 10 to 60% of itself, and typically moves a centre by 0.1 eV, or by 0.3 for an early metal's d and 0.7 for a metal's p."}, "notes": ["Our DFT code projects the states on free atoms' orbitals, made orthogonal by Löwdin's method, and our own script averages over energy, so counts and shares are approximate.", "A shell's centre is the mean energy of the middle 80% of its filled states, over all its element's atoms, and its marks are the means around their 10% and 90% points. Its count includes its share of the bonds, so a formally empty shell has one too.", "Energies are from the valence-band top, and states are counted down to −12 eV, or −17 for Cs 5p, Se 4p and S 3p. A shell may have gaps between its marks, so its centre is a mean and needn't be a level. Weight in a distant band can pull a mark far out, and the centre too.", "The shares of the highest filled and the lowest empty state are means over any states that are degenerate with them. Those within 0.3 eV can differ, since a flatter band nearby can outweigh that state.", "The empty d shell of Cs isn't projected on, so the other atoms' shares take in part of that weight.", "These states are calculated without spin–orbit coupling, which would split Au 5d, Cs 5p and Se 4p.", "The remaining notes are on the crystal's structure and ground state.", "The gap in r²SCAN+rVV10 is typically 20 to 30% too narrow, by our tests.", "With spin–orbit coupling a gap in r²SCAN+rVV10 is usually too narrow, so it needn't be nearer the real one than the gap without."], "caution": "Some of these results are doubtful; see the notes after them.", "values": {"filled_shells": {"Cs 5p": {"electrons_per_atom": 6.0, "centre_eV": -8.64, "lower_mark_eV": -9.1, "upper_mark_eV": -8.3}, "Au 5d": {"electrons_per_atom": 9.6, "centre_eV": -3.45, "lower_mark_eV": -4.9, "upper_mark_eV": -2.1}, "Se 4p": {"electrons_per_atom": 4.9, "centre_eV": -2.39, "lower_mark_eV": -5.3, "upper_mark_eV": -0.6}, "S 3p": {"electrons_per_atom": 4.9, "centre_eV": -2.64, "lower_mark_eV": -5.5, "upper_mark_eV": -0.7}}, "shares_within_0.3_eV_of_the_valence_band_top_percent": {"Se 4p": 40, "S 3p": 34, "Au 5d": 22, "the rest": 4}, "shares_within_0.3_eV_of_the_conduction_band_bottom_percent": {"Au 5d": 3, "S 3p": 3, "Se 4p": 2, "the rest": 92}, "shares_of_the_highest_filled_state_percent": {"Se 4p": 42, "S 3p": 36, "Au 5d": 20, "the rest": 2}, "shares_of_the_lowest_empty_state_percent": {"Au 5d": 3, "S 3p": 2, "Se 4p": 1, "the rest": 94}}, "structure": {"cell": {"a": 6.732, "b": 7.015, "c": 8.53}, "sites": [["Cs", "2a", 0, 0, 0], ["Cs", "2b", 0.5, 0, 0.2503], ["Au", "4c", 0.257, 0, 0.6315], ["Se", "2a", 0, 0, 0.4307], ["S", "2b", 0.5, 0, 0.8241]], "relaxed_in": "r²SCAN+rVV10", "starting_structure": "a calculated one from the Open Quantum Materials Database"}, "ground_state": {"method": "r²SCAN+rVV10", "program": "our DFT code", "energy_above_hull_meV_per_atom": 1, "magnetic_order": "none"}, "notes_on_the_results": {"notes": ["The highest energy at which Cs 5p holds most of the states is −8.32 eV, and the next band begins 2.35 eV above that.", "The rest of the states lies in shells that aren't named, such as most elements' outer s, or in no orbital, as between the atoms. At the conduction-band bottom it is so large that the named shells are a poor description. Most metals' empty p shells aren't projected on, so their neighbours' counts and shares take in part of that weight."]}, "run_times": {"this_property": ["Our DFT code, r²SCAN+rVV10 single point with density of states (6 atoms, 100 k-points, 900-point k-mesh for the density of states): 18 s on 16 vCPUs (AMD EPYC)."]}}